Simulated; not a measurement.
{"formula": "La2Y2Mg", "space_group": "C2/m", "property": "optical response and colour of a metal", "method": {"name": "r²SCAN", "program": "dft", "known_error": "In our tests on 21 metals, its reflectance near 633 nm missed the measured one by 4 percentage points in the median, but by 19 to 28 in copper, TiN and AuAl₂, and in an earlier test by 38 in VN."}, "notes": ["The spectrum is that of independent particles, without local fields or spin–orbit coupling. The free electrons' damping isn't calculated, but taken as 0.1 eV. The transitions between bands are smeared by 0.1 eV, and their lifetimes, which would smooth peaks and dips, are left out.", "A reflectance is a flat surface's at normal incidence, and the colour is that of its mirror reflection in daylight. They and ε are means over polarisations. The film is free-standing and has that mean ε, and the sunlight is AM1.5G. The sphere is far smaller than the wavelength, and a value for a range is a mean over photon energy.", "r²SCAN misplaces the f levels of La, so the transitions from or to them are unreliable.", "The lowest plasmon is taken as the first energy at which ε₁ rises through zero with an ε₂ under 2, or under 5 if that zero is sharp. The strongest peak of energy loss can lie far higher. Over 8 eV ε₁ often grazes zero, so the plasmon can be many eV wide, and another zero could have counted. Its energy hasn't been tested against measurement."], "values": {"unscreened_plasma_energy_of_free_electrons_eV": 2.91, "least_unscreened_plasma_energy_over_polarisations_eV": 2.55, "polarisation_of_plasmon_and_onset": "in the direction in which the crystal conducts best", "lowest_plasmon_eV": 11.29, "interband_onset_eV": null, "reflectance_percent": {"450 nm": 62, "550 nm": 63, "633 nm": 64, "650 nm": 64}, "permittivity_at_633_nm": {"ε1": -9.5, "ε2": 19}, "interband_ε2": {"0.5 eV": 73, "0.75 eV": 61, "1 eV": 48, "1.25 eV": 37, "1.5 eV": 29, "2 eV": 18, "3 eV": 8.4, "5 eV": 3.3}, "plasmonic_quality_−ε1/ε2_at_633_nm": 0.5, "colour_CIELAB": {"L*": 83, "a*": 0, "b*": 1, "C*": 1}, "sunlight_absorbed_by_an_opaque_piece_percent": 34, "daylight_through_a_10_nm_film_percent": 25, "width_of_hyperbolic_range_eV": 0.0, "absorption_of_a_small_sphere_in_water_um2_per_um3": {"400 to 700 nm": 18, "700 to 1350 nm": 4.3}, "mean_interband_ε2_from_800_to_2500_nm": 48}, "structure": {"cell": {"a": 16.593, "b": 5.786, "c": 3.556, "beta": 102.07}, "sites": [["La", "4i", 0.3929, 0, 0.1716], ["Y", "4i", 0.193, 0, 0.4863], ["Mg", "2a", 0, 0, 0]], "relaxed_in": "r²SCAN", "starting_structure": "a calculated one from the Alexandria database"}, "ground_state": {"method": "r²SCAN", "program": "dft", "energy_above_hull_meV_per_atom": 90, "magnetic_order": "none"}, "notes_on_the_results": {"notes": ["The free electrons' plasma energy is 2.91 eV (3.3 along c, 2.9 along b and 2.5 perpendicular to the bc plane). The plasmon is given for light polarised in the direction in which the crystal conducts best. With the transitions between bands, the lowest plasmon lies at 11.29 eV, where that polarisation's ε₁ rises through zero and ε₂, with the free electrons' part, is 0.37.", "For light polarised in the direction in which the crystal conducts best, the ε₂ of the transitions between bands is already over 1 at 0.3 eV, the lowest energy that is looked at, so no onset is given. A clear window, in which it stays under 1 just above the plasmon, is looked for only where the plasmon lies under 5 eV.", "At 633 nm, depending on the polarisation, the reflectance runs from 61 to 66%, a contrast of 5 points.", "The absorption of a small sphere of it in water has no strong, clear peak between 0.5 and 5 eV, but rises to 144 μm² per μm³ by 5 eV. The sphere's plasmon needs ε₁ near −3.5 and a small ε₂.", "From 0.36 eV to 0.83 eV, ε₁ is negative for one polarisation and positive for another. But to count as hyperbolic it has to be larger in size than ε₂ in both, and no such range is 0.05 eV wide. Within that stretch it comes nearest at 0.51 eV, where ε is −26 + 88i perpendicular to the ab plane and 15 + 71i along a."]}, "run_times": {"this_property": ["r²SCAN single point with independent-particle optics (5 atoms, 405 k-points, 108 bands, k·p interpolation between the k-points): 50 s on 4 vCPUs (AMD EPYC)."]}}